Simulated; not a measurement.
{"formula": "BaAg2MgV2O8", "space_group": "P-3", "property": "point defect", "of": {"defect": "F on O's site", "site": ["O", "2d", "1/3", "2/3", 0.9815]}, "method": {"name": "HSE06 supercell at one k-point, with the atoms held where r²SCAN left them after a search in PBEsol, and corrected for its size", "program": "VASP 6.6.1, with our DFT code for the band gap and the permittivities, and pydefect 0.10.1 for the correction"}, "notes": ["Charges from +1 to −1 were calculated, in a supercell of 84 atoms whose images lie 9.5 Å apart. There, at one mean-value k-point, away from Γ, VASP relaxed eleven defect structures with PBEsol, and then, with r²SCAN, the best at each charge that the defect held. A relaxation stops, often at its first step in the second functional, once it is predicted to gain under 4 meV more in the first or 8 meV in the second, and that gain is counted. One that runs out of steps may have up to 50 meV left. The size correction (after Kumagai and Oba) uses a static permittivity of 10.4 to 16.7 by axis. Of two sites it is on the one that is lowest at a charge of +1, by 0.20 eV in PBEsol. Its other charges were started only there, and on another site its levels may differ.", "Each charge's spin was chosen at a k-point that splits degenerate levels, and in PBEsol unless another came close there, so a higher one may be the true one. Only the nearest neighbours are listed, so longer bonds may be left out.", "In such a compound of V, HSE06's gap may be too wide as well as too narrow, and the levels' depths err with it.", "The remaining notes are on the crystal's structure and ground state.", "r²SCAN puts Cu's and Ag's filled d levels too high, so such a compound's gap is typically 0.8 to 1.5 eV too narrow, and can close."], "caution": "Some of these results are doubtful; see the notes after them.", "values": {"host_band_gap_eV": 4.42, "stable_charges": null, "transition_levels": [{"charges": "+1/0", "above_valence_band_eV": 2.46, "below_conduction_band_eV": 1.97}, {"charges": "0/-1", "above_valence_band_eV": null, "below_conduction_band_eV": null}]}, "structure": {"cell": {"a": 5.509, "c": 7.215}, "sites": [["Ag", "2d", "1/3", "2/3", 0.3175], ["Ba", "1a", 0, 0, 0], ["Mg", "1b", 0, 0, 0.5], ["V", "2d", "1/3", "2/3", 0.7489], ["O", "2d", "1/3", "2/3", 0.9815], ["O", "6g", 0.0897, 0.3331, 0.6757]], "relaxed_in": "r²SCAN", "starting_structure": "a calculated one from the Materials Cloud three-dimensional crystals database, as copied in the data set Massive Atomic Diversity"}, "ground_state": {"method": "r²SCAN", "program": "our DFT code", "energy_above_hull_meV_per_atom": 0, "magnetic_order": "none"}, "notes_on_the_results": {"notes": ["VASP then ran HSE06 on three of the defect's structures and on the perfect cell, with the atoms held. Those are the states that were stable in r²SCAN or might become so, and the hybrid hasn't tested any other charge. The valence-band top is the perfect cell's highest level, moved by r²SCAN's step from its k-point to the true top, and the gap of 4.4 eV is HSE06's by our DFT code.", "The study in r²SCAN has these doubts. At a charge of −1, but for the move of the conduction-band bottom to HSE06's, electrons are bound hardly more deeply than in the perfect crystal, if at all, and may lie on the host. So that charge isn't counted. Whether a charge more negative than 0 is stable isn't known, since that turns on an energy that this method can't give. The hybrid ran only on its structures, so a level beside a charge of −1 isn't settled here either.", "As the Fermi level rises through the gap, the defect's charge seems to go from +1 to 0, then −1. (+1/0) lies 2.46 eV above the valence-band top and 1.97 eV below the conduction-band bottom. (0/−1) isn't settled, and came out 3.60 eV above the valence-band top and 0.83 eV below the conduction-band bottom.", "Counting from the valence-band top, the study from r²SCAN's energies, in the same gap, has (+1/0) at 2.82 eV; (0/−1) at 3.73 eV. Not all of that study's levels are settled.", "At a charge of +1, it has 1 V at 1.81 Å, where O had 1 V at 1.68 Å. At a charge of 0, with one unpaired electron and 89% of the atoms' spin on one V, it has 1 V at 1.90 Å, where O had 1 V at 1.68 Å, and lies 0.4 Å off the site. At a charge of −1, with two unpaired electrons and 93% of the atoms' spin on one V, it has 1 V at 2.00 Å, 1 Ag at 2.46 Å and 1 Ba at 2.81 Å, where O had 1 V at 1.68 Å and 1 Ag at 2.42 Å, and lies 0.4 Å off the site.", "At a charge of −1, HSE06 leaves a force of 0.9 eV/Å, net of any in the perfect cell, on an atom, so that state might gain up to some tenths of an eV by relaxing."], "on_the_method": {"known_error": "Twenty donors' levels were 0.13 eV from measured ones on average, but the eight deeper than 0.1 eV were 0.3 off and the worst 1.2."}}, "run_times": {"this_property": ["Our DFT code, r²SCAN single point (14 atoms, 4×4×4 k-mesh): 8 s on 4 vCPUs (AMD EPYC).", "Our DFT code, HSE06 single point with band energies (14 atoms, 24 k-points, bands at 2 k-points): 29 s on 16 vCPUs (AMD EPYC).", "Our DFT code, r²SCAN single point with band energies (14 atoms, 108 k-points, bands at 4 k-points): 10 s on 4 vCPUs (AMD EPYC).", "Our DFT code, r²SCAN DFPT Γ-point phonons, permittivity and Born charges with their ground state (14 atoms, 4×4×4 k-mesh, further k-points of its own for the field's response): 22 s on 16 vCPUs (AMD EPYC).", "Our DFT code, r²SCAN DFPT Γ-point phonons with their ground state (14 atoms, 192 k-points): 46 s on 16 vCPUs (AMD EPYC).", "pydefect, finite-size charge corrections, 13 runs: 2 to 3 s each on 4 vCPUs, summing to 32 s.", "Its runs, timed or not, include those on the perfect crystal, and the semilocal search for the defect's structures."]}}